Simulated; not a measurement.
{"formula": "LaFeO3", "space_group": "Pnma", "property": "relaxed structure and ground state", "method": {"name": "revPBE", "program": "dft", "in_general": "The crystal is relaxed with density functional theory in a plane-wave PAW code, using revPBE, a GGA functional, with spin. DFT starts from a learned potential's guess (PET-MAD or PET-OMat) where that lies near the starting structure, and from the starting structure too where the guess goes far. A few collinear magnetic orders are tried wherever a moment survives, and the relaxation keeps the starting symmetry unless such an order lowers it. All this is at 0 K, for perfectly ordered crystals, without zero-point energy, spin–orbit coupling, a Hubbard U or long-range dispersion forces."}, "structure": {"cell": {"a": 5.706, "b": 7.943, "c": 5.588}, "sites": [["La", "4c", 0.0448, 0.25, 0.4903], ["Fe", "4a", 0, 0, 0], ["O", "4c", 0.4779, 0.25, 0.5824], ["O", "8d", 0.2082, 0.5439, 0.7103]], "relaxed_in": "revPBE", "starting_structure": "a measured one from the Crystallography Open Database", "before_relaxation": {"space_group": "Pnma", "cell": {"a": 5.565, "b": 7.852, "c": 5.555}, "sites": [["La", "4c", 0.0289, 0.25, 0.4933], ["Fe", "4a", 0, 0, 0], ["O", "4c", 0.486, 0.25, 0.5741], ["O", "8d", 0.2173, 0.5394, 0.7182]]}}, "values": {"volume_Å3_per_atom": 12.66, "density_g_per_cm3": 6.37, "formation_energy_eV_per_atom": -2.259, "band_gap_eV": 0.81, "least_direct_gap_eV": 0.81, "magnetic_order": "antiferromagnetic", "net_spin_moment_μB_per_formula_unit": 0.0, "largest_atomic_spin_moment_μB": 3.61}, "measured": ["Measured at 275 K: a = 5.565 Å, b = 7.852 Å and c = 5.555 Å (Dixon et al., Journal of Solid State Chemistry, 2015; COD 1561805). The relaxed volume is 4.3% larger. In the measured cell, the relaxed fractional coordinates put every atom within 0.09 Å of its measured place."], "notes_on_the_results": {"notes": ["Relaxed LaFeO₃: space group Pnma, 20 atoms in the primitive cell, 12.66 Å³ per atom, 6.37 g/cm³", "Neighbours: La has 8 O at 2.42 to 2.80 Å [2 more O at 3.22 to 3.28 Å]. Fe has 6 O (4 at 2.04 and 2 at 2.07 Å) [FeO₆ octahedron]. O1 has 2 Fe at 2.04 Å (153° apart) and 2 La at 2.42 and 2.52 Å. O2 has 2 Fe at 2.04 and 2.07 Å (153° apart) and 3 La (1 at 2.45, 1 at 2.67 and 1 at 2.80 Å). The shortest La–Fe distance is 3.27 Å, La–La 3.92 Å and Fe–Fe 3.97 Å.", "Formation energy: −2.259 eV per atom, from double hcp La (space group P6_3/mmc), ferromagnetic bcc Fe (space group Im-3m) and O₂ molecules.", "Magnetism: antiferromagnetic, with no net moment. Spins are opposed in all of the Fe–Fe pairs at 3.97 Å and in all at 3.99 Å. The spins form alternating (110) layers, 2.3 Å apart. The pairs that O bridges at over 140° are Fe–O–Fe at 3.97 Å (153°) and 3.99 Å (153°), all opposed. The moments within atomic spheres, whose radii are about 0.4 of each atom's shortest bond and so grow with it, are Fe ±3.61 μB.", "This is the lowest state found from 25 collinear starts. On one structure close to the final one, rougher runs with fewer k-points give the states these energies in meV per Fe, by the share of Fe–Fe pairs that are opposed: this order (all at 3.97 Å and all at 3.99 Å), −240; none at 3.97 Å and all at 3.99 Å, −141; half at 3.97 Å and half at 3.99 Å, −89; none at 3.97 Å and half at 3.99 Å, −64; parallel, 0. With each relaxed and with the full k-points, this state lies 209 meV per Fe below parallel spins. The list leaves out further states, from −63 up. In the list, the state at 0 is a metal.", "Band gap (revPBE): 0.81 eV, direct, at the zone-boundary point k = (0, 0.5, 0.5). Here k is in the reciprocal axes of the conventional cell."]}, "run_times": {"this_calculation": ["revPBE single point, 18 runs (20 atoms): from 10 s (36 k-points, spin-polarised) to 29 s (96 k-points, spin-polarised, light settings) on 4 vCPUs, summing to 5.9 min.", "revPBE single point, 18 runs (spin-polarised): from 8 s (40 atoms, 36 k-points, light settings) to 32 s (40 atoms, 45 k-points, light settings) on 16 vCPUs, summing to 4.9 min.", "revPBE relaxation, 6 runs (spin-polarised): from 9 s (20 atoms, 72 k-points, 6 steps) to 54 s (40 atoms, 36 k-points, 7 steps) on 16 vCPUs, summing to 2.8 min.", "revPBE single point with band energies, 2 runs (20 atoms, 150 k-points, spin-polarised): 15 s (bands at 61 k-points) and 93 s (bands at 171 k-points) on 16 vCPUs (AMD EPYC).", "Together these used 2.9 vCPU-hours."]}}